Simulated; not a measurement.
{"formula": "Ga7AlO12", "space_group": "P-1", "property": "barrier to an ion's migration", "of": {"ion": "Al", "charge": 3, "mechanism": "vacancy", "path": "the easiest"}, "method": {"name": "HSE06 in a supercell, on paths from nudged elastic bands in the learned potential PET-OMat", "program": "The DFT code, with UPET 0.3.1 and ASE 3.30 for the paths", "known_error": "In our tests on 21 barriers of charged defects in insulators, nearly all of them vacancies, HSE06 missed the measured one by 0.16 eV on average and was too low in 17, where r²SCAN missed by 0.13 eV; none of those had a charge of over 2, for which supercells err more; the highest of those barriers is about 2.7 eV."}, "notes": ["The barrier is the least energy, above the lowest form of one isolated vacancy, at which the hops that were found join into an endless path. The energy to make the vacancy, its binding to other defects, and zero-point motion are left out.", "The potential's own figures and the size corrections come from structures that the learned potential PET-OMat relaxed and DFT didn't. The potential was trained on PBE, and has no notion of charge.", "Each energy has its own size correction, for the strain between the defect and its periodic copies, which the potential finds in a cell of 320 atoms. By a sum over point charges, the charge's interaction with its copies makes the barrier too high by about 5.7 eV divided by the static permittivity, which wasn't calculated.", "HSE06 samples the supercell's whole zone with one special k-point.", "Within one search, any second potential only recalculates the energies, with no atom moved, and its figures aren't given here.", "The search follows a limited number of forms and hops, and can miss a lower path.", "Fixed settings of the search for hops, unless a run says otherwise: BFGS relaxes the defect's forms to 0.015 eV/Å or for 150 steps, whichever comes first. Each hop is first relaxed halfway along, in up to 5 of the roomiest ways past the atoms in between. Only hops that may bear on a barrier, and a few more, get a band, by one of those ways. Another way gets one only if its middle lies below that band's top, so a lower way can be missed. A band starts with 5 to 9 images between its ends, and has springs of 1 eV/Å² and the improved tangent. FIRE moves it to 0.3 eV/Å or for 25 steps, and then, with its top image climbing and looser limits for the others, to 0.04 eV/Å or for 80 steps. A band that passes a resting place is split there. A top image that hasn't settled is then moved on its own, by BFGS. A hop is given up if its ends relax to other places, if over 0.12 eV/Å is left on its top image, or if an atom jumps over 2.2 Å between images. In a larger cell BFGS relaxes each form and saddle to 0.01 eV/Å or for 110 steps, with a saddle kept from moving along its band. Any band still running 120 minutes into the search is stopped, and so is any relaxation at 180 minutes.", "Fixed settings of DFT's correction of a hop: it takes up to 10 quasi-Newton steps, which start from the potential's force constants and move no atom over 0.2 Å. They end once the next is predicted to change the energy by under 0.02 eV, or 0.06 after the last that is allowed, and that change is added. A saddle whose first forces reach 0.15 eV/Å (rms) is also tested by a step off it, if any step is left. HSE06 takes its own such steps after the semilocal functional's, from that one's geometry and force constants wherever it has settled the cell.", "The remaining notes are on the crystal's structure and ground state.", "The gap in r²SCAN is typically 20 to 30% too narrow, by our tests."], "caution": "Some of these results are doubtful; see the notes after them.", "structure": {"cell": {"a": 7.48, "b": 7.593, "c": 8.363, "alpha": 72.73, "beta": 75.3, "gamma": 67.4}, "sites": [["Ga", "2i", 0.0273, 0.291, 0.2881], ["Ga", "2i", 0.0935, 0.0899, 0.7048], ["Ga", "2i", 0.1635, 0.6586, 0.0444], ["Ga", "2i", 0.2259, 0.4576, 0.4614], ["Ga", "2i", 0.2768, 0.0415, 0.0368], ["Ga", "2i", 0.3427, 0.8434, 0.4545], ["Ga", "2i", 0.4102, 0.4113, 0.7969], ["Al", "2i", 0.4709, 0.21, 0.2102], ["O", "2i", 0.0376, 0.3103, 0.5267], ["O", "2i", 0.0516, 0.276, 0.0557], ["O", "2i", 0.1235, 0.8831, 0.618], ["O", "2i", 0.1249, 0.8677, 0.1315], ["O", "2i", 0.197, 0.4721, 0.6954], ["O", "2i", 0.2207, 0.4358, 0.2195], ["O", "2i", 0.2924, 0.0622, 0.2753], ["O", "2i", 0.3099, 0.0189, 0.8047], ["O", "2i", 0.3752, 0.6338, 0.3697], ["O", "2i", 0.3802, 0.6229, 0.878], ["O", "2i", 0.4496, 0.2231, 0.4359], ["O", "2i", 0.4619, 0.1936, 0.9779]], "relaxed_in": "r²SCAN", "starting_structure": "an ordered model of a disordered alloy, made by putting other elements into a structure from the Materials Project or the Crystallography Open Database and relaxing it with the learned potential PET-OMat"}, "values": {"barrier_by_its_own_sites_alone_eV": 4.83, "path_crosses_the_crystal": "along [0 1 −1]", "hops_calculated_in_DFT": [{"between": "two Al sites", "length_Å": 4.84, "saddle_above_the_lowest_form_eV": 4.8}, {"between": "two Al sites", "length_Å": 4.97, "saddle_above_the_lowest_form_eV": 4.83}], "neighbours_of_the_moving_ion": {"at_the_limiting_saddle": "3 O at 1.69 to 1.79 Å, 1 more O at 2.16 Å and 2 Ga at 2.45 to 2.78 Å", "nearest_other_atom_there": "O at 2.58 Å", "nearest_O_there_had_they_not_moved": "1.48 to 2.32 Å", "nearest_O_when_it_is_on_its_lattice_site": "6 at 1.87 to 2.00 Å"}, "size_correction_in_the_barrier_eV": 0.15, "by_the_learned_potential_alone": {"barrier_by_its_own_sites_alone_eV": 4.76, "energies_along_the_limiting_hop_without_size_correction_eV": [0.01, 0.53, 1.82, 2.05, 3.26, 4.61, 3.02, 1.9, 1.63, 0.35, 0.0], "limiting_hop_bows_by_Å": 0.5}}, "ground_state": {"method": "r²SCAN", "program": "dft", "energy_above_hull_meV_per_atom": 2, "magnetic_order": "none"}, "notes_on_the_results": {"notes": ["Only hops between Al's own sites were tried, and the limiting one is 4.97 Å long, while Ga has like sites 3.01 Å from them. A path by way of those is probably lower, so this needn't be Al's real barrier. In three zinc-blende alloys, an ion's barrier by such long hops was 1.7 to 2.3 times that by short ones, at a composition where it had most of the sites.", "The supercell has 80 atoms and repeats every 8.4 Å, with the crystal's lattice held. The vacancy is made by removing Al³⁺, against a uniform background charge, so no polaron goes with it. A real vacancy may take a lower charge than that. The lattice is r²SCAN's, and HSE06's own could give another barrier. PET-MAD was tried first, but didn't reach the saddle of a hop that might decide the barrier. The potential has no notion of charge, so its own energies may be those of another charge.", "For comparison, r²SCAN by the DFT code puts the limiting saddle 4.90 eV above the same form of the vacancy, with the same correction for the cell's size, where HSE06 has 4.83.", "On the vacancy as r²SCAN had relaxed it, HSE06 found forces of 0.09 eV/Å (rms), and took 1 step, which moved atoms by up to 0.04 Å. On the saddle as r²SCAN had relaxed it, HSE06 found forces of 0.10 eV/Å (rms), and took 1 step, which moved atoms by up to 0.03 Å.", "The potential's own barrier is rough, as any over 3 eV is, since a potential learns few cells that are so squeezed."]}, "run_times": {"this_property": ["HSE06 single point, 7 runs: from 16 s (40 atoms, 4 k-points) to 55 s (79 atoms, 1 k-point, charged cell) on 16 vCPUs (AMD EPYC), summing to 4.6 min.", "r²SCAN single point, 20 runs: from 12 s (40 atoms, 4 k-points) to 22 s (79 atoms, 1 k-point, charged cell) on 4 vCPUs (AMD EPYC), summing to 6.5 min.", "The learned potential PET-MAD, relaxations and nudged elastic bands for a vacancy's hops, then single points of the smaller cell in PET-OMat (79 atoms, minima and saddles relaxed again with 319 atoms): 8.3 min on 16 vCPUs (AMD EPYC).", "The learned potential PET-OMat, relaxations and nudged elastic bands for a vacancy's hops, then single points of the smaller cell in PET-MAD (79 atoms, at least 2 paths, minima and saddles relaxed again with 319 atoms): 4.8 min on 16 vCPUs (Intel Xeon).", "The learned potential PET-OMat, finite-difference Hessian to precondition DFT's steps, 3 runs (79 atoms): 66 to 68 s each on 4 vCPUs (AMD EPYC), summing to 3.3 min.", "Together these used 5.4 vCPU-hours."]}}